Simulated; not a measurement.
{"formula": "ThC", "space_group": "Fm-3m", "property": "relaxed structure and ground state", "method": {"name": "SCAN", "program": "VASP 6.6.1", "in_general": "The crystal is relaxed with density functional theory in VASP, a plane-wave PAW code, using SCAN, a meta-GGA functional, with spin. DFT starts from a learned potential's guess (PET-MAD or PET-OMat) where that lies near the starting structure, and from the starting structure too where the guess goes far. A few collinear magnetic orders are tried wherever a moment survives, and the relaxation keeps the starting symmetry unless such an order lowers it. All this is at 0 K, for perfectly ordered crystals, without zero-point energy, spin–orbit coupling, a Hubbard U or long-range dispersion forces. VASP gives the energies, forces and stresses, and our own optimiser moves the atoms and the cell, with the stress corrected for the finite cutoff."}, "notes": ["Thorium has no stable isotope, so this crystal is radioactive."], "values": {"volume_Å3_per_atom": 19.15, "density_g_per_cm3": 10.58, "formation_energy_eV_per_atom": -0.344, "band_gap_eV": 0.0, "magnetic_order": "none"}, "structure": {"cell": {"a": 5.351}, "sites": [["Th", "4a", 0, 0, 0], ["C", "4b", 0.5, 0.5, 0.5]], "relaxed_in": "SCAN", "starting_structure": "a calculated one from the Materials Project", "before_relaxation": {"space_group": "Fm-3m", "cell": {"a": 5.363}, "sites": [["Th", "4a", 0, 0, 0], ["C", "4b", 0.5, 0.5, 0.5]]}}, "notes_on_the_results": {"notes": ["Relaxed ThC: space group Fm-3m, 2 atoms in the primitive cell, 19.15 Å³ per atom, 10.58 g/cm³", "Neighbours: Th has 6 C at 2.68 Å and 12 Th at 3.78 Å [ThC₆ octahedron]. C has 6 Th at 2.68 Å.", "Formation energy: −0.344 eV per atom, from fcc Th (space group Fm-3m) and graphite (space group P6_3/mmc).", "Magnetism: no moments. No lower state came from starting with parallel spins.", "Band gap (SCAN): none, so it is a metal. The density of states at the Fermi level, averaged over about 0.1 eV, is 0.42 per eV per atom."]}, "run_times": {"this_calculation": ["VASP, SCAN single point, 3 runs (2 atoms, light settings): from 25 s (5×5×5 k-mesh, spin-polarised) to 49 s (1,024 k-points, spin-polarised) on 4 vCPUs (AMD EPYC), summing to 1.7 min.", "The learned potential PET-OMat, finite-difference Hessian to precondition DFT's relaxation, 2 runs (2 atoms): 9 to 11 s each on 4 vCPUs (AMD EPYC).", "VASP, SCAN relaxation, 2 runs (2 atoms, 3 steps): 78 s (11×11×11 k-mesh) and 2.5 min (14×14×14 k-mesh) on 4 vCPUs (AMD EPYC).", "VASP, SCAN single point with band energies (2 atoms, 11×11×11 k-mesh, bands at 108 k-points): 78 s on 4 vCPUs (AMD EPYC).", "Together these used 28 vCPU-minutes."]}}